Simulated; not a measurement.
{"formula": "Cs2Ho2PaS6", "space_group": "C2/m", "property": "effective masses", "method": {"name": "r²SCAN+rVV10 without spin–orbit coupling or phonons, as the bare bands' conductivity masses, averaged over each edge's carriers at 300 K", "program": "Our DFT code and BoltzTraP2 26.3.1", "known_error": "We have no test on magnets or on bands as narrow as its holes', whose masses depend strongly on the functional, and whose real carriers often hop as small polarons."}, "notes": ["A carrier's mass is the harmonic mean over directions.", "The distance to the next band is the least at one k-point, among the states within 0.1 eV of the edge.", "A density-of-states mass is that of one band with both spins which would hold as many carriers.", "Real 4f levels, which are left out, can lie within the gap, and then take the place of a band edge.", "The moments are held in their order, which a real crystal may have lost at 300 K. Another order, even of nearly the same energy, can halve or double a heavy mass.", "Values are capped at 50 mₑ. A heavier mass is only rough, and the interpolation's noise can make it far too light.", "In reality an actinide's 5f bands are much changed by spin–orbit coupling and by correlation, which are left out, so the figures for any edge that is made of them are only a rough guide.", "Coordinates of k are in the reciprocal axes of the conventional cell.", "The remaining notes are on the crystal's structure and ground state.", "Few compounds of Pa have been made, so a missing competing phase is likelier than usual.", "Ho is calculated as trivalent, with its 4f electrons held in the core, so their moment and levels are left out. Its PAW file is pslibrary's, regenerated with an added f projector that was set by agreement with VASP.", "A partly filled 5f shell has several states in r²SCAN, and a calculation can end in one that is up to 0.1 eV per atom above the lowest, with another gap and another ranking of the magnetic orders.", "r²SCAN puts the filled 5f levels of protactinium too high and the empty ones too low, so the real gap may be much wider than r²SCAN's.", "The ground state's values with spin–orbit coupling are our DFT code's without it, plus the changes that VASP finds in r²SCAN, since our DFT code can't add it with our PAW files that hold 4f electrons in the core.", "r²SCAN+rVV10 can choose the wrong magnetic order, or give one to a crystal that really has none."], "caution": "Some of these results are doubtful; see the notes after them.", "values": {"electron_mass_mₑ": 1.2, "electron_masses_by_direction_mₑ": {"at 10° from the normal to the bc plane": 1.1, "along b": 1.2, "at 10° from c": 1.2}, "electron_density_of_states_mass_mₑ": 1.5, "effective_density_of_conduction_states_at_300_K_per_cm3": 4.5e+19, "conduction_bottom_at": "zone-boundary point k = (0.5, 0.5, −0.5)", "distance_to_the_next_conduction_band_of_its_spin_eV": 0.09, "distance_to_the_conduction_bottom_of_the_other_spin_eV": 0.1, "hole_mass_mₑ": "over 50", "hole_masses_by_direction_mₑ": {"along a": 34, "along b": "over 50", "normal to the ab plane": "over 50"}, "hole_density_of_states_mass_mₑ": 11, "effective_density_of_valence_states_at_300_K_per_cm3": 9.5e+20, "valence_top_at": "Γ", "distance_to_the_next_valence_band_of_its_spin_eV": 2.3, "distance_to_the_valence_top_of_the_other_spin_eV": 2.3}, "structure": {"cell": {"a": 6.941, "b": 12.04, "c": 8.5, "beta": 106}, "sites": [["Cs", "4g", 0, 0.1677, 0], ["Ho", "4h", 0, 0.3336, 0.5], ["Pa", "2c", 0, 0, 0.5], ["S", "4i", 0.2731, 0, 0.3209], ["S", "8j", 0.2266, 0.1671, 0.6788]], "relaxed_in": "r²SCAN+rVV10", "starting_structure": "a calculated one from the Alexandria database"}, "ground_state": {"method": "r²SCAN+rVV10", "program": "our DFT code", "energy_above_hull_meV_per_atom": 0, "magnetic_order_without_4f_moments": "ferromagnetic", "kind_of_order_is_decided_in_this_method": false}, "notes_on_the_results": {"notes": ["Holes, whose edge lies at Γ: 34.3 mₑ along a, 58 along b and 790 normal to the ab plane, with a harmonic mean of 63. Their density-of-states mass, that of one band with both spins which would hold as many carriers as all their valleys do, is 11.3 mₑ. At the edge's own wavevector, the next band of its spin lies 2.38 eV lower. Among the states within 0.1 eV of the edge, that vertical distance falls to about 2.30 eV. The other spin's edge lies about 2.30 eV lower.", "HSE06 puts the conduction bottom at zone-boundary point k = (0, 1, 0), so the electrons' masses may differ from these.", "HSE06 puts the valence top at zone-boundary point k = (0, 1, 0), so the holes' masses may differ from these.", "The gap of these bands, 0.64 eV, is well under HSE06's, 1.95, so their edges may be other states than the real ones, or have other shapes.", "The remaining notes are on the crystal's structure and ground state.", "The ground state's moments on protactinium are the spins alone, without the orbital moments that spin–orbit coupling brings. The real moments on protactinium, and their order, may be quite different, or they may vanish.", "The magnetic order is undecided, since the lowest states are too close to rank with confidence."]}, "run_times": {"this_property": ["Our DFT code, r²SCAN+rVV10 single point with band energies, 5 runs (11 atoms, 144 k-points, spin-polarised): from 24 s (bands at 55 k-points) to 83 s (bands at 320 k-points) on 16 vCPUs (Intel Xeon), summing to 4.1 min.", "BoltzTraP2, band interpolation and Boltzmann transport (11 atoms, 8 bands, 566 irreducible k-points): 8 s on 4 vCPUs (AMD EPYC).", "Together these used 67 vCPU-minutes."]}}